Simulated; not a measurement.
{"formula": "SnGe2As4", "space_group": "P-42m", "property": "relaxed structure and formation energy", "method": {"name": "r²SCAN+rVV10", "program": "dft"}, "notes": ["A learned potential took the relaxation's first steps, and DFT finished it. No distortion of lower symmetry was looked for, except any that an order of spins or orbitals brings, so the crystal may be unstable against one.", "The values with spin–orbit coupling rest on a further run, with no atom moved. All the others leave it out.", "The hull is built from a list of measured and predicted phases of these elements, in the same method. Most of those were relaxed by a learned potential and then loosely by DFT, which in a few left the potential's cell as it was.", "Our list of phases has no other structure of this formula, so none was compared."], "caution": "Some of these results are doubtful; see the notes after them.", "structure": {"cell": {"a": 5.508, "c": 5.667}, "sites": [["Sn", "1a", 0, 0, 0], ["Ge", "2f", 0.5, 0, 0.5], ["As", "4n", 0.2896, 0.2896, 0.2353]], "relaxed_in": "r²SCAN+rVV10", "before_relaxation": {"source": "a calculated one from the Alexandria database", "space_group": "P-42m", "cell": {"a": 5.587, "c": 5.763}, "sites": [["Sn", "1a", 0, 0, 0], ["Ge", "2f", 0.5, 0, 0.5], ["As", "4n", 0.2911, 0.2911, 0.2347]]}}, "values": {"formation_energy_eV_per_atom": -0.014, "energy_above_hull_meV_per_atom": 54, "cohesive_energy_eV_per_atom": 3.42, "band_gap_eV": 0.24, "gap_is_direct": true, "least_direct_gap_eV": 0.24, "density_g_per_cm3": 5.44, "volume_Å3_per_atom": 24.56, "magnetic_order": "none", "formation_energy_with_spin_orbit_eV_per_atom": -0.013, "band_gap_with_spin_orbit_eV": 0.21, "least_direct_gap_with_spin_orbit_eV": 0.21, "dimensions_of_bonding": 3, "is_polar": false, "nearest_neighbours_Å": {"Ge–As": 2.48, "Sn–As": 2.62}, "neighbours": {"Sn": "4 As at 2.62 Å [SnAs₄ tetrahedron, angles 105 to 119°]", "Ge": "4 As at 2.48 Å [GeAs₄ tetrahedron, angles 100 to 124°]", "As": "2 Ge at 2.48 Å and 1 Sn at 2.62 Å"}, "shortest_distances_of_other_pairs_Å": {"Ge–Ge": 3.9, "Sn–Ge": 3.95}, "lowest_mixture_of_other_formulas": [{"formula": "GeAs2", "space_group": "Pbam", "share_of_atoms": 0.429, "formation_energy_eV_per_atom": -0.059, "structure_is_from": "the Materials Project"}, {"formula": "GeAs", "space_group": "C2/m", "share_of_atoms": 0.286, "formation_energy_eV_per_atom": -0.056, "structure_is_from": "the Materials Project"}, {"formula": "SnAs", "space_group": "I4mm", "share_of_atoms": 0.286, "formation_energy_eV_per_atom": -0.094, "structure_is_by_analogy": true}], "energy_above_that_mixture_meV_per_atom": 54}, "notes_on_the_results": {"notes": ["With a gap as narrow as this crystal's, r²SCAN+rVV10 can put the wrong valley lowest, as it does in Ge.", "Through its 4 As, Sn shares corners with 8 Ge. Through its 4 As, Ge shares corners with 4 Sn and 4 Ge (Ge–As–Ge 104°).", "The formation energy is relative to grey Sn, diamond Ge and grey As.", "No moments survive from a start with parallel spins.", "The band gap is direct, at Γ.", "Spin–orbit coupling changes the gap by at most a third, and on average narrows the direct gaps by under a third of the least one, so the bands are taken not to be inverted by it.", "In r²SCAN+rVV10, a gap as narrow as this crystal's is often half the real one, or less."], "on_the_method": {"known_error": "On compounds with a large volume per atom in our tests, it missed measured formation enthalpies by 0.06 eV per atom and volumes by 1.7% on average. Its competing phases and elements may have used any of our builds. Put on one zero, their energies agreed within 0.13 meV per atom in nine of ten, but about one magnetic run in fifty ended in another state."}}, "run_times": {"relaxation_and_ground_state": ["The learned potential PET-MAD, first guess at the structure, which DFT may not use (7 atoms): 12 s on 4 vCPUs (Intel Xeon).", "r²SCAN+rVV10 single point, 5 runs (7 atoms): from 5 s (5×5×5 k-mesh, light settings) to 12 s (48 k-points, spin-polarised) on 4 vCPUs (AMD EPYC), summing to 43 s.", "r²SCAN+rVV10 relaxation (7 atoms, 96 k-points, 6 steps): 16 s on 4 vCPUs (AMD EPYC).", "r²SCAN+rVV10 single point with band energies, 2 runs (7 atoms, 128 k-points): 7 s (bands at 12 k-points) and 14 s (bands at 88 k-points) on 4 vCPUs (AMD EPYC).", "r²SCAN+rVV10+SOC single point with band energies, 2 runs (7 atoms, 5×5×5 k-mesh): 8 s (bands at 10 k-points) and 12 s (with a search for the band edges over many further k-points) on 16 vCPUs (AMD EPYC).", "Together these used 11 vCPU-minutes."]}}